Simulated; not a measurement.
{"subject": "A step of wet etching: the Ge–O bond of Ge(OGeH₃)₂(OH)–OGeH₃, attacked in water by HF with H₃O⁺, with 3 further water molecules", "context": "The cluster is a free molecule that stands for one site of GeO₂, with no lattice to hold it. The etchant is met in acidified HF. Clusters and etchants are crossed systematically, so this needn't be a workable etch, and one step's rate isn't a film's etch rate.", "cluster_smiles": "[OH][Ge:1]([O][GeH3])([O][GeH3])[O:2][GeH3]", "etchant_smiles": "[FH:3].[OH3+]", "numbered_atoms": "1 is the centre, 2 leaves it, and 3 or an atom like it attacks. Protons on N, O, S and halogens are free to move, so the names are of the starting forms.", "total_charge": 1, "method": {"search": "A learned potential (OrbMol-v2), with a correction for the solvent that we fitted to DFT, searched at random for the complexes, intermediates and saddles, with protons passing directly or by way of the other molecules. It kept only paths on which the named etchant breaks the named bond, though a water may bind the centre too, and which leave the cluster's other bonds whole. So an attack by another of the molecules, on another bond or on a capping group may be faster. Most of that search ran on a quicker network that we taught to copy the potential, which then refined the lowest. All structures are closed shells, so no path by way of radicals, or of the solid's own electrons and holes, was searched.", "structures_and_vibrations": "B3LYP-D4 in PySCF, in a C-PCM continuum of water with SMD's radii (but at least 2 Å for metals), then converged the lowest candidates, followed each saddle downhill to both its ends by relaxations in short steps, and gave the vibrations, by differences of its forces. Its basis is def2-SVP on H to F, and def2-TZVP on heavier atoms without the main groups' f functions, with diffuse functions on N, chalcogens and halogens. Every structure, vibration and energy here is from DFT or beyond. ", "energies": "Final energies are single points by PySCF, in the def2-TZVPD basis with density fitting, in SMD's continuum of water at 25 °C, with SMD18's radii for Br and I and at least 2 Å for each metal. Elements past Kr have def2's scalar-relativistic core potentials, and there is no other relativity, no spin–orbit coupling and no counterpoise correction. The second continuum is C-PCM, with 1.2 times the van der Waals radii (1.32 Å for H, and at least 2.4 Å for metals) and no surface tensions. The values in a vacuum are on the same structures. There most ions with two or more negative charges don't bind their last electrons, which only the basis holds in.", "charges_and_bond_orders": "Charges, Wiberg's bond orders (both in intrinsic atomic orbitals) and frontier levels are ωB97M-V's in SMD. Atoms are numbered by their lines in that point's own structure, and angles are in degrees.", "free_energies": "A free energy adds to each method's energy the zero-point and thermal terms of a rigid rotor and harmonic oscillator, with Grimme's free-rotor entropy for soft modes, at 1 mol/L. Each state is the lowest arrangement that was found for it, with no symmetry number or entropy of conformers, so values are for one bond. Changes of conformer and of hydrogen bonds, the moves of protons away from an intermediate's centre or within the reactants' and products' complexes, and a metal's uptake of water are all taken to be fast.", "barriers_and_rates": "The barrier is the largest rise in free energy along the path, from the separate reactants, their complex, or any intermediate that is reached before that rise's top. B3LYP-D4, with estimated thermal terms, judges which minima off the path are so reached. But where such a minimum seemed deep enough to raise the barrier, and its way in lay within about 30 kJ/mol of that top, ωB97M-V at 25 °C settles it for all methods. Every method's barrier is along the path that is lowest by ωB97M-V, which needn't be its own lowest. Rates are Eyring's, with no tunnelling or recrossing. The continuum is that of pure water at 25 °C at every temperature, which is a rough stand-in for a hot or concentrated bath, and its own entropy is counted in the energy. Bringing molecules together costs a gas's entropy here, so a barrier from the separate reactants probably grows too fast with temperature, by roughly 15 kJ/mol in 100 K, and these rates give no reliable activation energy."}, "known_errors": "These calculations missed their check against measurements, in every method. On 31 measured rates of molecules in water, ωB97M-V's barriers are 13 kJ/mol (17%) off on average, which is over a hundredfold in rate. It orders 49 of 53 clearly different pairs of molecules' rates rightly, but its differences are about as far off as the measured ones are large. Against 19 etch rates of Si, Ge and their compounds, each taken as one site's barrier, it's 27 kJ/mol (30%) off, and orders only 16 of 21 clear pairs rightly, so it doesn't predict selectivities. Its 22 activation energies are 30 kJ/mol (51%) too low on average. No molecule tested an oxidation, fluoride's attack on Si, or any bond of Si or Ge but Si–O, and nothing tested HfO₂, ZrO₂, a low-k film or any III–V compound but AlN. In our own tests, three new searches in place of the one, with an earlier and less thorough way of following them up, moved 102 barriers by 4 kJ/mol (6%) on average, 13 of them by over 10, and by at most 26. Converging and vibrating the structures again in a triple-zeta basis on every atom moved 21 smaller cases' barriers by 1.2 kJ/mol (1.4%) on average, and by at most 4. The forces leave out the grid's response. Adding it, on a finer grid, moved 34 structures' free energies by 0.3 kJ/mol on average (0.4% of a typical barrier), and by at most 3.", "separate_reactants": {"about": "The zero of every level is the cluster alone at 1 mol/L, and the etchant together with its waters at 1 mol/L, each in the continuum. That leaves out the coming together of HF and H₃O⁺ from a dilute bath, whose free energy is +21 kJ/mol by ωB97M-V at 1 mol/L, from three waters round each.", "cluster": {"centre": "Ge2", "centre's_charge": 1.75, "centre's_neighbours": [{"atoms": "Ge2–O7", "group": "O(Ge), which leaves", "length_ang": 1.76, "bond_order": 0.79, "charge": -0.94, "hydrogen_bonds_accepted": 0}, {"atoms": "Ge2–O1", "group": "OH", "length_ang": 1.778, "bond_order": 0.77, "charge": -0.87, "hydrogen_bonds_accepted": 0, "angle_from_the_leaving_atom": 104}, {"atoms": "Ge2–O3", "group": "O(Ge)", "length_ang": 1.765, "bond_order": 0.77, "charge": -0.95, "hydrogen_bonds_accepted": 0, "angle_from_the_leaving_atom": 112}, {"atoms": "Ge2–O5", "group": "O(Ge)", "length_ang": 1.765, "bond_order": 0.77, "charge": -0.95, "hydrogen_bonds_accepted": 0, "angle_from_the_leaving_atom": 112}], "highest_filled_eV": -10.648, "lowest_empty_eV": 0.566}, "etchant_with_its_waters": {"molecules": "HF + H₃O⁺ + 3 H₂O", "highest_filled_eV": -12.274, "imaginary_modes_counted_as_real_per_cm": ["30i"]}}, "mechanism": "associative: the centre takes a new group, and the bond breaks afterwards", "lowest_path_found": [{"point": "the reactants' complex", "molecules": "Ge₄H₁₀O₄ + F⁻ + 2 H₃O⁺ + 2 H₂O", "free_energy_at_25_C_kJ_per_mol": {"ωB97M-V": 12.9, "PBE0-D3(BJ)": 5.3, "r²SCAN-D4": 7.2, "LC-ωPBE-D3(BJ)": 12.1, "ωB97M-V in C-PCM": 26.1}, "energy_without_thermal_terms_by_ωB97M-V_kJ_per_mol": -60.6, "centre": "Ge2", "centre's_charge": 1.75, "centre's_neighbours": [{"atoms": "Ge2–O7", "group": "O(Ge), which leaves", "length_ang": 1.779, "bond_order": 0.73, "charge": -0.9, "hydrogen_bonds_accepted": 1}, {"atoms": "Ge2–O1", "group": "OH", "length_ang": 1.784, "bond_order": 0.74, "charge": -0.82, "hydrogen_bonds_accepted": 1, "angle_from_the_leaving_atom": 108}, {"atoms": "Ge2–O3", "group": "O(Ge)", "length_ang": 1.752, "bond_order": 0.82, "charge": -0.93, "hydrogen_bonds_accepted": 0, "angle_from_the_leaving_atom": 111}, {"atoms": "Ge2–O5", "group": "O(Ge)", "length_ang": 1.757, "bond_order": 0.79, "charge": -0.9, "hydrogen_bonds_accepted": 1, "angle_from_the_leaving_atom": 109}]}, {"point": "saddle 1", "what": "Between the two ends of its descents, Ge2–F9 forms, H24 moves from F9 to O11 and H29 moves from O11 to O13.", "unstable_mode_per_cm": "81i", "that_mode_mostly_changes": ["Ge2–F9"], "free_energy_at_25_C_kJ_per_mol": {"ωB97M-V": 29.9, "PBE0-D3(BJ)": 35.8, "r²SCAN-D4": 30.9, "LC-ωPBE-D3(BJ)": 38.3, "ωB97M-V in C-PCM": 34.9}, "energy_without_thermal_terms_by_ωB97M-V_kJ_per_mol": -38.5, "centre": "Ge2", "centre's_charge": 1.75, "centre's_neighbours": [{"atoms": "Ge2–O7", "group": "OH(Ge), which leaves", "length_ang": 1.856, "bond_order": 0.56, "charge": -0.78, "hydrogen_bonds_accepted": 0}, {"atoms": "Ge2–O1", "group": "OH", "length_ang": 1.765, "bond_order": 0.8, "charge": -0.84, "hydrogen_bonds_accepted": 0, "angle_from_the_leaving_atom": 96}, {"atoms": "Ge2–O3", "group": "O(Ge)", "length_ang": 1.751, "bond_order": 0.8, "charge": -0.9, "hydrogen_bonds_accepted": 1, "angle_from_the_leaving_atom": 102}, {"atoms": "Ge2–O5", "group": "O(Ge)", "length_ang": 1.753, "bond_order": 0.81, "charge": -0.9, "hydrogen_bonds_accepted": 1, "angle_from_the_leaving_atom": 102}, {"atoms": "Ge2–F9", "group": "FH", "length_ang": 2.515, "bond_order": 0.12, "charge": -0.56, "hydrogen_bonds_accepted": 0, "angle_from_the_leaving_atom": 173}], "other_changing_bonds": [{"atoms": "F9–H24", "length_ang": 1.065, "bond_order": 0.48}, {"atoms": "O11–H24", "length_ang": 1.311, "bond_order": 0.33}]}, {"point": "intermediate 1", "what": "an adduct", "molecules": "Ge₄H₁₁O₄F + H₃O⁺ + 3 H₂O", "free_energy_at_25_C_kJ_per_mol": {"ωB97M-V": -0.9, "PBE0-D3(BJ)": 7.5, "r²SCAN-D4": -1.3, "LC-ωPBE-D3(BJ)": 8.6, "ωB97M-V in C-PCM": -0.1}, "energy_without_thermal_terms_by_ωB97M-V_kJ_per_mol": -85.0, "note": "It's the same molecule as intermediate 2, but for its conformer and any protons away from the centre, with a like group named as the one that leaves. So no saddle need be crossed between them.", "centre": "Ge2", "centre's_charge": 1.75, "centre's_neighbours": [{"atoms": "Ge2–O7", "group": "OH(Ge), which leaves", "length_ang": 1.963, "bond_order": 0.43, "charge": -0.78, "hydrogen_bonds_accepted": 0}, {"atoms": "Ge2–O1", "group": "OH", "length_ang": 1.803, "bond_order": 0.72, "charge": -0.83, "hydrogen_bonds_accepted": 1, "angle_from_the_leaving_atom": 88}, {"atoms": "Ge2–O3", "group": "O(Ge)", "length_ang": 1.763, "bond_order": 0.79, "charge": -0.92, "hydrogen_bonds_accepted": 0, "angle_from_the_leaving_atom": 87}, {"atoms": "Ge2–O5", "group": "O(Ge)", "length_ang": 1.794, "bond_order": 0.7, "charge": -0.89, "hydrogen_bonds_accepted": 1, "angle_from_the_leaving_atom": 91}, {"atoms": "Ge2–F9", "group": "F", "length_ang": 1.88, "bond_order": 0.46, "charge": -0.6, "hydrogen_bonds_accepted": 1, "angle_from_the_leaving_atom": 178}]}, {"point": "saddle 2", "what": "Between the two ends of its descents, Ge2–O7 breaks.", "unstable_mode_per_cm": "49i", "that_mode_mostly_changes": ["Ge2–O7"], "free_energy_at_25_C_kJ_per_mol": {"ωB97M-V": 14.9, "PBE0-D3(BJ)": 24.1, "r²SCAN-D4": 17.5, "LC-ωPBE-D3(BJ)": 24.4, "ωB97M-V in C-PCM": 22.6}, "energy_without_thermal_terms_by_ωB97M-V_kJ_per_mol": -62.7, "centre": "Ge2", "centre's_charge": 1.78, "centre's_neighbours": [{"atoms": "Ge2–O7", "group": "OH(Ge), which leaves", "length_ang": 2.556, "bond_order": 0.14, "charge": -0.8, "hydrogen_bonds_accepted": 1}, {"atoms": "Ge2–O1", "group": "OH", "length_ang": 1.762, "bond_order": 0.82, "charge": -0.86, "hydrogen_bonds_accepted": 0, "angle_from_the_leaving_atom": 82}, {"atoms": "Ge2–O3", "group": "O(Ge)", "length_ang": 1.755, "bond_order": 0.79, "charge": -0.9, "hydrogen_bonds_accepted": 1, "angle_from_the_leaving_atom": 83}, {"atoms": "Ge2–O5", "group": "O(Ge)", "length_ang": 1.771, "bond_order": 0.75, "charge": -0.89, "hydrogen_bonds_accepted": 1, "angle_from_the_leaving_atom": 77}, {"atoms": "Ge2–F9", "group": "F", "length_ang": 1.791, "bond_order": 0.57, "charge": -0.6, "hydrogen_bonds_accepted": 0, "angle_from_the_leaving_atom": 175}]}, {"point": "the products' complex", "molecules": "Ge₃H₇O₃F + GeH₄O + H₃O⁺ + 3 H₂O", "free_energy_at_25_C_kJ_per_mol": {"ωB97M-V": 5.8, "PBE0-D3(BJ)": 4.4, "r²SCAN-D4": 6.1, "LC-ωPBE-D3(BJ)": 9.2, "ωB97M-V in C-PCM": 15.4}, "energy_without_thermal_terms_by_ωB97M-V_kJ_per_mol": -65.0, "centre": "Ge2", "centre's_charge": 1.82, "centre's_neighbours": [{"atoms": "Ge2–O7", "group": "OH(Ge), which leaves", "length_ang": 4.114, "bond_order": 0, "charge": -0.82, "hydrogen_bonds_accepted": 1}, {"atoms": "Ge2–O1", "group": "OH", "length_ang": 1.752, "bond_order": 0.83, "charge": -0.87, "hydrogen_bonds_accepted": 0}, {"atoms": "Ge2–O3", "group": "O(Ge)", "length_ang": 1.758, "bond_order": 0.78, "charge": -0.9, "hydrogen_bonds_accepted": 1}, {"atoms": "Ge2–O5", "group": "O(Ge)", "length_ang": 1.75, "bond_order": 0.8, "charge": -0.91, "hydrogen_bonds_accepted": 1}, {"atoms": "Ge2–F9", "group": "F", "length_ang": 1.764, "bond_order": 0.62, "charge": -0.57, "hydrogen_bonds_accepted": 0}]}], "barrier": {"at_25_C_kJ_per_mol": {"ωB97M-V": 29.9, "PBE0-D3(BJ)": 35.8, "r²SCAN-D4": 30.9, "LC-ωPBE-D3(BJ)": 38.3, "ωB97M-V in C-PCM": 34.9}, "range_over_the_methods_kJ_per_mol": 8.4, "that_range_as_percent_of_ωB97M-V's_barrier": 28, "by_ωB97M-V_it_runs": "from the separate reactants to saddle 1", "its_parts_by_ωB97M-V_kJ_per_mol": {"energy_in_a_vacuum": -148.4, "the_continuum": 109.9, "zero_point_energy": 10.5, "thermal_enthalpy": -0.8, "minus_T_times_entropy": 58.7}, "the_same_rise_by_the_structures'_B3LYP-D4_kJ_per_mol": 23.2}, "rates": [{"celsius": 25, "barrier_by_ωB97M-V_kJ_per_mol": 29.9, "log10_of_the_rate_per_second_with_1_mol_per_L_of_etchant_with_its_parts_together": {"ωB97M-V": 7.5, "PBE0-D3(BJ)": 6.5, "r²SCAN-D4": 7.4, "LC-ωPBE-D3(BJ)": 6.1, "ωB97M-V in C-PCM": 6.7}}, {"celsius": 80, "barrier_by_ωB97M-V_kJ_per_mol": 41.0, "log10_of_the_rate_per_second_with_1_mol_per_L_of_etchant_with_its_parts_together": {"ωB97M-V": 6.8, "PBE0-D3(BJ)": 5.9, "r²SCAN-D4": 6.7, "LC-ωPBE-D3(BJ)": 5.6, "ωB97M-V in C-PCM": 6.1}}], "another_path": {"mechanism": "associative: the centre takes a new group, and the bond breaks afterwards", "points": ["the reactants' complex", {"point": "saddle 3", "what": "Between the two ends of its descents, Ge2–F9 forms and H24 moves from F9 to O11.", "unstable_mode_per_cm": "146i", "that_mode_mostly_changes": ["Ge2–F9", "O11–H24", "F9–H24"], "free_energy_at_25_C_kJ_per_mol": {"ωB97M-V": 35.0, "PBE0-D3(BJ)": 40.9, "r²SCAN-D4": 35.0, "LC-ωPBE-D3(BJ)": 42.9, "ωB97M-V in C-PCM": 37.8}, "energy_without_thermal_terms_by_ωB97M-V_kJ_per_mol": -31.9, "centre": "Ge2", "centre's_charge": 1.75, "centre's_neighbours": [{"atoms": "Ge2–O7", "group": "O(Ge), which leaves", "length_ang": 1.75, "bond_order": 0.81, "charge": -0.9, "hydrogen_bonds_accepted": 1}, {"atoms": "Ge2–O1", "group": "OH", "length_ang": 1.764, "bond_order": 0.8, "charge": -0.84, "hydrogen_bonds_accepted": 0, "angle_from_the_leaving_atom": 120}, {"atoms": "Ge2–O3", "group": "OH(Ge)", "length_ang": 1.851, "bond_order": 0.57, "charge": -0.78, "hydrogen_bonds_accepted": 0, "angle_from_the_leaving_atom": 101}, {"atoms": "Ge2–O5", "group": "O(Ge)", "length_ang": 1.757, "bond_order": 0.8, "charge": -0.91, "hydrogen_bonds_accepted": 1, "angle_from_the_leaving_atom": 113}, {"atoms": "Ge2–F9", "group": "FH", "length_ang": 2.544, "bond_order": 0.12, "charge": -0.58, "hydrogen_bonds_accepted": 0, "angle_from_the_leaving_atom": 80}], "other_changing_bonds": [{"atoms": "F9–H24", "length_ang": 1.122, "bond_order": 0.43}, {"atoms": "O11–H24", "length_ang": 1.235, "bond_order": 0.4}]}, {"point": "intermediate 2", "what": "an adduct", "molecules": "Ge₄H₁₁O₄F + H₃O⁺ + 3 H₂O", "free_energy_at_25_C_kJ_per_mol": {"ωB97M-V": -0.4, "PBE0-D3(BJ)": 7.9, "r²SCAN-D4": -0.8, "LC-ωPBE-D3(BJ)": 9.0, "ωB97M-V in C-PCM": -0.3}, "energy_without_thermal_terms_by_ωB97M-V_kJ_per_mol": -84.2, "note": "It's the same molecule as intermediate 1, but for its conformer and any protons away from the centre, with a like group named as the one that leaves. So no saddle need be crossed between them.", "centre": "Ge2", "centre's_charge": 1.75, "centre's_neighbours": [{"atoms": "Ge2–O7", "group": "O(Ge), which leaves", "length_ang": 1.763, "bond_order": 0.79, "charge": -0.92, "hydrogen_bonds_accepted": 0}, {"atoms": "Ge2–O1", "group": "OH", "length_ang": 1.804, "bond_order": 0.72, "charge": -0.83, "hydrogen_bonds_accepted": 1, "angle_from_the_leaving_atom": 123}, {"atoms": "Ge2–O3", "group": "OH(Ge)", "length_ang": 1.962, "bond_order": 0.43, "charge": -0.78, "hydrogen_bonds_accepted": 0, "angle_from_the_leaving_atom": 87}, {"atoms": "Ge2–O5", "group": "O(Ge)", "length_ang": 1.794, "bond_order": 0.7, "charge": -0.89, "hydrogen_bonds_accepted": 1, "angle_from_the_leaving_atom": 120}, {"atoms": "Ge2–F9", "group": "F", "length_ang": 1.881, "bond_order": 0.46, "charge": -0.6, "hydrogen_bonds_accepted": 1, "angle_from_the_leaving_atom": 93}]}, "intermediate 1", "saddle 2", "the products' complex"], "barrier_at_25_C_kJ_per_mol": {"ωB97M-V": 35.0, "PBE0-D3(BJ)": 40.9, "r²SCAN-D4": 35.0, "LC-ωPBE-D3(BJ)": 42.9, "ωB97M-V in C-PCM": 37.8}}, "net_reaction": {"about": "That bond's reaction with the neutral reagent, between separate molecules in the continuum with no explicit water, each at 1 mol/L but for water, which is pure. Against eight measured equilibria, ωB97M-V's net reactions are 28 kJ/mol (109%) too favourable for the four in which HF replaces a borate's OH, and 6 (47%) off on average for the rest. Against the NBS tables (Wagman et al., J. Phys. Chem. Ref. Data 11, Suppl. 2, 1982), ωB97M-V in SMD hydrates a lone HF 14 kJ/mol (43%) too weakly, and a water 4 kJ/mol (16%) too strongly, which by itself makes the side with HF too high.", "smiles": "F + [OH][Ge]([O][GeH3])([O][GeH3])[O][GeH3] >> [OH][GeH3] + [OH][Ge]([F])([O][GeH3])[O][GeH3]", "free_energy_at_25_C_kJ_per_mol": {"ωB97M-V": -26.8, "PBE0-D3(BJ)": -25.2, "r²SCAN-D4": -30.1, "LC-ωPBE-D3(BJ)": -23.2, "ωB97M-V in C-PCM": -22.5}, "energy_without_thermal_terms_by_ωB97M-V_kJ_per_mol": -14.8}, "other_saddles_or_held_points": {"about": "These are the structures' own B3LYP-D4 energies, with no thermal terms, above the reactants' complex. None is on the paths above.", "list": [{"between": ["the reactants' complex", "an adduct"], "is_a_saddle": true, "energy_kJ_per_mol": 30.4, "changing_bonds_ang": ["Ge–F 2.24", "F–H 1.22", "O–H 1.14"]}, {"between": ["intermediate 2", "an adduct"], "is_a_saddle": true, "energy_kJ_per_mol": 35.1, "changing_bonds_ang": ["O–H 1.50", "O–H 1.27", "O–H 1.04", "O–H 1.16"]}, {"between": ["intermediate 1", "an adduct"], "is_a_saddle": true, "energy_kJ_per_mol": 36.9, "changing_bonds_ang": ["O–H 1.56", "O–H 1.14", "O–H 1.02", "O–H 1.29"]}]}, "starts_in_the_search": 9211, "series": ["Ge(OH)–OGeH₃, with OH or OGeH₃ on the centre, in which what changes is the number of OGeH₃ groups on the centre", "Ge(OGeH₃)₂(OH)–OGeH₃ with each etchant"], "structures_ang": {"the separate cluster": ["O -1.548 -0.489 -2.768", "Ge -0.684 -0.200 -1.242", "O -0.814 1.510 -0.822", "Ge 0.299 2.519 0.217", "O 1.008 -0.665 -1.431", "Ge 2.173 -1.325 -0.189", "O -1.523 -1.223 -0.080", "Ge -1.664 -1.020 1.730", "H -1.151 -0.009 -3.512", "H -0.377 3.896 0.221", "H 0.344 1.874 1.610", "H 1.679 2.535 -0.457", "H 2.332 -0.262 0.908", "H 3.459 -1.544 -0.996", "H 1.581 -2.634 0.355", "H -0.241 -1.040 2.308", "H -2.496 -2.236 2.153", "H -2.378 0.314 1.994"], "the reactants' complex": ["O 1.817 -0.341 0.062", "Ge 0.130 -0.920 0.117", "O -0.100 -2.341 -0.882", "Ge -0.797 -2.410 -2.577", "O -0.202 -1.259 1.809", "Ge -0.990 -2.737 2.566", "O -0.912 0.414 -0.428", "Ge -2.645 0.740 0.113", "F 1.377 3.556 0.024", "O 0.050 1.121 3.128", "O 2.254 0.498 -2.521", "O 0.401 2.230 -1.717", "O 1.997 1.800 1.589", "H 2.083 -0.092 -0.858", "H -0.682 -3.896 -2.934", "H -2.248 -1.917 -2.494", "H 0.078 -1.508 -3.462", "H -2.304 -2.979 1.813", "H -1.192 -2.296 4.019", "H 0.006 -3.894 2.414", "H -3.232 1.531 -1.059", "H -3.294 -0.633 0.322", "H -2.543 1.558 1.407", "H 1.926 -0.131 -3.186", "H 1.215 1.616 2.229", "H -0.183 1.556 -1.227", "H -0.119 0.222 2.749", "H -0.758 1.625 2.939", "H 3.124 0.789 -2.839", "H 1.132 1.674 -2.115", "H 0.845 2.853 -0.954", "H 1.729 2.593 0.949", "H 2.037 0.979 1.003"], "saddle 1": ["O -2.636 0.247 -0.619", "Ge -0.912 0.066 -0.285", "O -0.389 -0.511 1.283", "Ge -1.385 -0.836 2.795", "O 0.188 -0.444 -1.551", "Ge 0.701 0.527 -3.033", "O -0.553 1.884 -0.181", "Ge -1.692 3.372 -0.385", "F -1.688 -2.318 -0.489", "O 2.296 -0.105 1.510", "O 0.110 -3.628 0.342", "O 1.854 2.287 0.323", "O 2.115 -2.120 -0.483", "H -3.065 -0.618 -0.726", "H -0.307 -0.917 3.880", "H -2.119 -2.162 2.565", "H -2.337 0.354 2.964", "H 1.099 -0.567 -4.028", "H -0.519 1.347 -3.470", "H 1.881 1.400 -2.588", "H -2.725 3.211 0.729", "H -2.249 3.228 -1.800", "H -0.707 4.524 -0.192", "H -0.898 -2.932 -0.126", "H 0.469 2.097 0.023", "H 1.328 -0.286 1.591", "H 2.653 -0.138 2.411", "H 0.155 -4.500 -0.083", "H 0.943 -3.132 0.067", "H 2.344 2.310 -0.516", "H 2.138 1.447 0.775", "H 1.496 -1.526 -0.968", "H 2.410 -1.560 0.265"], "intermediate 1": ["O -0.479 -0.329 1.847", "Ge -0.815 -0.078 0.093", "O -2.314 0.633 -0.502", "Ge -3.779 -0.222 -1.170", "O 0.519 -0.469 -1.041", "Ge 1.111 0.603 -2.415", "O -0.153 1.759 0.294", "Ge -1.107 3.338 0.047", "F -1.475 -1.834 -0.029", "O 2.216 -0.574 2.177", "O 0.273 -3.792 0.617", "O 2.301 1.970 1.108", "O 2.118 -2.103 0.089", "H -0.837 -1.186 2.129", "H -4.422 -1.038 -0.040", "H -3.333 -1.098 -2.350", "H -4.668 0.948 -1.617", "H 1.633 -0.412 -3.439", "H -0.103 1.396 -2.908", "H 2.223 1.496 -1.851", "H -2.296 3.265 1.004", "H -1.485 3.378 -1.433", "H -0.068 4.395 0.441", "H -0.469 -3.195 0.366", "H 0.809 1.868 0.606", "H 1.231 -0.485 2.242", "H 2.534 -0.853 3.050", "H 0.214 -4.552 0.016", "H 1.466 -2.868 0.314", "H 2.878 1.990 0.328", "H 2.455 1.090 1.523", "H 1.536 -1.448 -0.454", "H 2.285 -1.600 0.958"], "saddle 2": ["O -2.323 0.528 1.080", "Ge -0.663 1.025 0.760", "O 0.647 0.313 1.687", "Ge 0.659 -1.124 2.837", "O -0.165 1.516 -0.867", "Ge -0.836 2.917 -1.869", "O -0.595 -1.202 -0.495", "Ge -1.312 -1.106 -2.194", "F -0.777 2.650 1.503", "O 3.047 1.463 1.104", "O -2.460 -2.240 1.231", "O 2.039 -1.675 -0.824", "O 2.312 0.809 -1.257", "H -2.442 -0.450 1.125", "H -0.653 -1.071 3.630", "H 1.901 -0.848 3.690", "H 0.784 -2.386 1.977", "H 0.018 4.140 -1.511", "H -2.307 3.066 -1.466", "H -0.634 2.433 -3.306", "H -2.459 -0.089 -2.159", "H -0.138 -0.665 -3.069", "H -1.800 -2.527 -2.515", "H 1.062 -1.640 -0.643", "H -1.135 -1.796 0.073", "H 2.201 1.114 1.479", "H 3.048 2.413 1.297", "H -2.245 -2.605 2.104", "H -3.241 -2.729 0.927", "H 2.710 1.144 -0.369", "H 2.144 -2.256 -1.593", "H 2.273 -0.224 -1.156", "H 1.342 1.106 -1.212"], "the products' complex": ["O 2.649 0.208 -1.605", "Ge 0.944 -0.084 -1.884", "O -0.021 1.385 -1.826", "Ge -1.393 1.931 -2.949", "O 0.203 -1.291 -0.856", "Ge 0.845 -2.909 -0.245", "O 0.930 0.748 2.145", "Ge -0.001 -0.543 3.066", "F 0.860 -0.642 -3.556", "O -0.414 2.223 0.628", "O -2.509 -0.938 -0.473", "O -2.779 1.338 0.931", "O 3.268 -0.146 1.001", "H 2.907 0.083 -0.652", "H -2.173 2.902 -2.059", "H -2.173 0.668 -3.327", "H -0.705 2.602 -4.143", "H 1.661 -3.516 -1.393", "H 1.692 -2.598 0.994", "H -0.438 -3.678 0.077", "H -0.861 0.272 4.038", "H 1.050 -1.414 3.764", "H -0.845 -1.330 2.055", "H 0.177 1.616 1.248", "H -0.204 1.958 -0.322", "H -1.393 1.918 0.773", "H 1.762 0.408 1.735", "H -2.806 -1.710 0.032", "H -1.541 -1.078 -0.604", "H -3.440 1.888 0.482", "H -2.739 0.487 0.413", "H 3.431 -1.082 1.201", "H 4.057 0.326 1.313"], "saddle 3": ["O -1.221 -2.167 -1.380", "Ge -0.515 -0.821 -0.484", "O -1.993 -0.425 0.559", "Ge -3.683 -1.258 0.674", "O 0.692 -1.155 0.748", "Ge 0.450 -2.010 2.361", "O -0.252 0.709 -1.292", "Ge 0.119 1.083 -3.058", "F 1.398 -1.463 -2.032", "O 0.510 2.554 0.528", "O 2.997 -0.649 -0.520", "O -1.448 1.457 2.103", "O 3.093 2.004 -0.436", "H -0.573 -2.535 -2.005", "H -4.342 -0.432 1.776", "H -3.362 -2.703 1.050", "H -4.281 -1.077 -0.720", "H 1.854 -2.537 2.673", "H -0.587 -3.116 2.129", "H -0.029 -0.943 3.353", "H 1.638 1.236 -3.167", "H -0.457 -0.058 -3.901", "H -0.622 2.412 -3.262", "H 2.228 -1.053 -1.398", "H -0.703 1.924 1.641", "H 0.192 1.974 -0.209", "H 3.792 2.325 0.154", "H 2.388 -0.820 0.239", "H 3.077 0.353 -0.546", "H -1.062 1.092 2.916", "H -1.806 0.366 1.242", "H 0.258 3.456 0.275", "H 2.247 2.278 -0.012"], "intermediate 2": ["O -0.709 -1.662 0.617", "Ge -0.593 -0.254 -0.504", "O 1.211 -0.861 -0.981", "Ge 1.816 -1.419 -2.650", "O 0.066 1.265 0.185", "Ge 1.345 2.337 -0.592", "O -0.976 -0.364 -2.222", "Ge -2.528 0.095 -3.062", "F -2.343 0.254 -0.036", "O -0.228 1.239 2.717", "O -2.763 0.946 2.541", "O 2.894 -0.934 0.994", "O 0.821 -1.130 2.813", "H -1.614 -1.728 0.964", "H 0.919 -2.590 -3.052", "H 3.259 -1.832 -2.337", "H 1.717 -0.201 -3.567", "H 1.176 2.190 -2.107", "H 2.710 1.850 -0.090", "H 0.988 3.733 -0.068", "H -2.824 1.571 -2.758", "H -3.641 -0.842 -2.571", "H -2.183 -0.136 -4.540", "H -3.139 0.203 3.040", "H 1.893 -0.896 -0.227", "H -1.250 1.120 2.778", "H 0.186 0.334 2.923", "H -0.066 1.348 1.704", "H -2.750 0.655 1.600", "H 2.290 -0.996 1.771", "H 3.310 -0.060 1.064", "H 0.754 -1.742 3.563", "H 0.250 -1.493 2.089"]}, "run_times": ["search by a learned potential (OrbMol-v2) plus a model of solvation (33 atoms): 1,085 s on 32 vCPUs (Intel Xeon).", "convergence of saddles, with the descents to their ends, by B3LYP-D4 in C-PCM water, in PySCF, 6 runs (33 atoms): 630 to 2,224 s each on 16 vCPUs (AMD EPYC, Intel Xeon).", "relaxation of the lowest candidates by B3LYP-D4 in C-PCM water, in PySCF, 4 runs (33 atoms): 708 to 1,463 s each on 16 vCPUs (AMD EPYC, Intel Xeon).", "vibrations by B3LYP-D4 in C-PCM water, in PySCF, 7 runs (33 atoms): 1,277 to 2,928 s each on 32 vCPUs (AMD EPYC).", "def2-TZVPD single points in PySCF, in four functionals in SMD water, and in ωB97M-V also in C-PCM and a vacuum, 9 runs (33 atoms): 1,150 to 1,575 s each on 8 vCPUs (AMD EPYC, Intel Xeon).", "search by a learned potential (OrbMol-v2) plus a model of solvation, 3 runs (14 to 18 atoms): 149 to 392 s each on 16 vCPUs (AMD EPYC, Intel Xeon).", "relaxation of the lowest candidates by B3LYP-D4 in C-PCM water, in PySCF, 2 runs (14 to 18 atoms): 326 to 330 s each on 8 vCPUs (AMD EPYC).", "vibrations by B3LYP-D4 in C-PCM water, in PySCF, 2 runs (14 to 18 atoms): 204 to 479 s each on 16 vCPUs (AMD EPYC).", "relaxation of the lowest candidates by B3LYP-D4 in C-PCM water, in PySCF, 3 runs (2 to 15 atoms): 12 to 165 s each on 4 vCPUs (AMD EPYC, Intel Xeon).", "vibrations by B3LYP-D4 in C-PCM water, in PySCF, 3 runs (2 to 15 atoms): 7 to 311 s each on 4 vCPUs (AMD EPYC).", "search by a learned potential (OrbMol-v2) plus a model of solvation, 2 runs (2 to 6 atoms): 11 to 14 s each on 4 vCPUs (AMD EPYC).", "def2-TZVPD single points in PySCF, in four functionals in SMD water, and in ωB97M-V also in C-PCM and a vacuum, 5 runs (2 to 18 atoms): 11 to 619 s each on 4 vCPUs (AMD EPYC)."]}